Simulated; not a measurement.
{"formula": "Rb2HfBr4Cl2", "space_group": "C2/m", "property": "relaxed structure and formation energy", "method": {"name": "r²SCAN+rVV10", "program": "dft"}, "notes": ["A learned potential took the relaxation's first steps, and DFT finished it. No distortion of lower symmetry was looked for, except any that an order of spins or orbitals brings, so the crystal may be unstable against one.", "The values with spin–orbit coupling rest on a further run, with no atom moved. All the others leave it out.", "The hull is built from a list of measured and predicted phases of these elements, in the same method. Most of those were relaxed by a learned potential and then loosely by DFT, which in a few left the potential's cell as it was.", "In our tests the cohesive energies of 22 transition metals missed by 0.4 eV per atom on average, and a compound carries its elements' errors in proportion.", "The formation energy is relative to bcc Rb, hcp Hf, solid Br₂ and Cl₂ molecules.", "Our list of phases has no other structure of this formula, so none was compared.", "The gap of a halide in r²SCAN+rVV10 is typically 25 to 35% too narrow, by our tests."], "values": {"formation_energy_eV_per_atom": -2.028, "energy_above_hull_meV_per_atom": 1, "cohesive_energy_eV_per_atom": 3.91, "band_gap_eV": 3.58, "gap_is_direct": true, "least_direct_gap_eV": 3.58, "density_g_per_cm3": 4.36, "volume_Å3_per_atom": 31.32, "magnetic_order": "none", "formation_energy_with_spin_orbit_eV_per_atom": -2.025, "band_gap_with_spin_orbit_eV": 3.5, "least_direct_gap_with_spin_orbit_eV": 3.5, "dimensions_of_bonding": 3, "is_polar": false, "nearest_neighbours_Å": {"Hf–Cl": 2.44, "Hf–Br": 2.62, "Rb–Cl": 3.4}, "neighbours": {"Rb": "3 Cl (1 at 3.40 and 2 at 3.72 Å) and 8 Br (4 at 3.59, 2 at 3.72 and 2 at 3.73 Å) [1 more Cl at 4.15 Å]", "Hf": "2 Cl at 2.44 Å and 4 Br at 2.62 Å [HfCl₂Br₄ octahedron]", "Br": "1 Hf at 2.62 Å and 4 Rb (2 at 3.59, 1 at 3.72 and 1 at 3.73 Å)", "Cl": "1 Hf at 2.44 Å and 3 Rb (1 at 3.40 and 2 at 3.72 Å)"}, "lowest_mixture_of_other_formulas": [{"formula": "Rb2HfBr6", "space_group": "Fm-3m", "share_of_atoms": 0.667, "formation_energy_eV_per_atom": -1.863, "structure_is_by_analogy": true}, {"formula": "Rb2HfCl6", "space_group": "Fm-3m", "share_of_atoms": 0.333, "formation_energy_eV_per_atom": -2.362, "structure_is_by_analogy": true}], "energy_above_that_mixture_meV_per_atom": 1}, "structure": {"cell": {"a": 12.588, "b": 7.437, "c": 7.541, "beta": 127.01}, "sites": [["Rb", "4i", 0.2486, 0, 0.7651], ["Hf", "2a", 0, 0, 0], ["Br", "8j", 0.0187, 0.2479, 0.2636], ["Cl", "4i", 0.2409, 0, 0.2076]], "relaxed_in": "r²SCAN+rVV10", "before_relaxation": {"source": "a calculated one from the Alexandria database", "space_group": "C2/m", "cell": {"a": 13.12, "b": 7.702, "c": 7.779, "beta": 126.21}, "sites": [["Rb", "4i", 0.2486, 0, 0.7621], ["Hf", "2a", 0, 0, 0], ["Br", "8j", 0.0223, 0.2414, 0.2604], ["Cl", "4i", 0.2292, 0, 0.1866]]}}, "notes_on_the_results": {"notes": ["No moments survive from a start with parallel spins.", "The band gap is direct, at Γ."], "on_the_method": {"known_error": "On compounds with a large volume per atom in our tests, it missed measured formation enthalpies by 0.06 eV per atom and volumes by 1.7% on average. Its competing phases and elements may have used any of our builds. Put on one zero, their energies agreed within 0.13 meV per atom in nine of ten, but about one magnetic run in fifty ended in another state."}}, "run_times": {"relaxation_and_ground_state": ["The learned potential PET-MAD, first guess at the structure, which DFT may not use (9 atoms): 16 s on 4 vCPUs (AMD EPYC).", "r²SCAN+rVV10 single point, 3 runs (9 atoms): from 8 s (24 k-points) to 17 s (5×5×5 k-mesh) on 4 vCPUs (AMD EPYC), summing to 36 s.", "r²SCAN+rVV10 relaxation (9 atoms, 3×3×3 k-mesh, 6 steps): 14 s on 4 vCPUs (AMD EPYC).", "r²SCAN+rVV10 single point with band energies (9 atoms, 36 k-points, bands at 77 k-points): 6 s on 16 vCPUs (AMD EPYC).", "r²SCAN+rVV10 single point with band energies (9 atoms, 36 k-points, bands at 5 k-points): 9 s on 4 vCPUs (Intel Xeon).", "r²SCAN+rVV10+SOC single point with band energies (9 atoms, 24 k-points, bands at 10 k-points): 12 s on 16 vCPUs (AMD EPYC).", "Together these used 9.8 vCPU-minutes."]}}